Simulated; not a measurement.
{"formula": "PbSeO3", "space_group": "P2_1/m", "property": "electronic permittivity and Born charges", "method": {"name": "HSE06 perturbation theory, with the ions held, on the structure from r²SCAN", "program": "dft", "known_error": "In our tests of HSE06 on 19 crystals without moments, the electronic permittivity was typically 2% from the measured one, and at worst 35% too low."}, "notes": ["The indices and the reflectance, at normal incidence, hold well below the gap and above the vibrations, and the polarisability is by Clausius and Mossotti's relation. A single permittivity is a mean over directions, and the single index and the reflectance follow from the mean electronic permittivity. The principal indices are listed lowest first, and the birefringence is their spread.", "Tensors have x along a and y in the plane of a and b, and a Born tensor is that of the atom at its site's listed position, with a row for each direction of the field. An element's sites are numbered in the structure's order.", "The structure's stability wasn't tested in HSE06.", "The values leave out spin–orbit coupling.", "The remaining notes are on the crystal's structure and ground state.", "The gap in r²SCAN is typically 20 to 30% too narrow, by our tests.", "With spin–orbit coupling a gap in r²SCAN is usually too narrow, so it needn't be nearer the real one than the gap without."], "structure": {"cell": {"a": 4.568, "b": 5.537, "c": 6.593, "beta": 106.62}, "sites": [["Pb", "2e", 0.1304, 0.25, 0.3019], ["Se", "2e", 0.4096, 0.25, 0.8393], ["O", "2e", 0.7917, 0.25, 0.8798], ["O", "4f", 0.2941, 0.0148, 0.6657]], "relaxed_in": "r²SCAN", "starting_structure": "a measured one from the Crystallography Open Database"}, "values": {"electronic_permittivity": 4.13, "refractive_index": 2.03, "principal_refractive_indices": [1.971, 2.03, 2.091], "birefringence": 0.12, "reflectance_below_the_gap": 0.116, "electronic_polarisability_Å3_per_formula_unit": 9.73, "electronic_permittivity_tensor": [[4.15, 0, 0.24], [0, 4.12, 0], [0.24, 0, 4.11]], "born_charges_e": [{"site": "Pb", "mean": 3.44, "tensor": [[3.5, 0, 0.21], [0, 3.32, 0], [0.18, 0, 3.49]]}, {"site": "Se", "mean": 2.71, "tensor": [[2.73, 0, 0.96], [0, 3.09, 0], [0.99, 0, 2.29]]}, {"site": "O1", "mean": -1.98, "tensor": [[-2.78, 0, -0.27], [0, -1.53, 0], [-0.9, 0, -1.64]]}, {"site": "O2", "mean": -2.08, "tensor": [[-1.72, -0.57, -0.45], [-0.43, -2.44, -0.56], [-0.14, -0.12, -2.07]]}]}, "measured": ["Measured: refractive index 2.12 (mineral optics)."], "ground_state": {"method": "r²SCAN", "program": "dft", "energy_above_hull_meV_per_atom": 0, "magnetic_order": "none"}, "notes_on_the_results": {"notes": ["Light that passes straight through the layers has indices of 2.030 and 2.069, which differ by 0.039."]}, "run_times": {"this_property": ["HSE06 single point (10 atoms, 20 k-points): 7 s on 16 vCPUs (AMD EPYC).", "HSE06 DFPT permittivity and Born charges with their ground state (10 atoms, 20 k-points, further k-points of its own for the field's response): 36 s on 16 vCPUs (AMD EPYC).", "Together these used 11 vCPU-minutes."]}}